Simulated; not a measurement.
{"formula": "BaSi2P2", "space_group": "P4_2mc", "property": "spin–orbit splittings at the band edges", "method": {"name": "r²SCAN with spin–orbit coupling", "program": "dft", "known_error": "In our tests on 11 semiconductors with no atom heavier than tellurium, r²SCAN's split-off energies were typically 5% under the measured ones (in Carrier and Wei, arXiv:cond-mat/0403409), while its gaps are usually too narrow, and its spin splittings have had only one test against measurement (Sakano et al., arXiv:1205.3005)."}, "notes": ["The bands, and so the gap, were made self-consistent with spin–orbit coupling, with no atom moved.", "Coordinates of k are in the reciprocal axes of the conventional cell."], "values": {"r²SCAN_gap_without_the_coupling_eV": 0.96, "r²SCAN_gap_with_the_coupling_eV": 0.96, "valence_top_at": "Γ", "conduction_bottom_at": "near k = (0.5, 0, 0.42)", "valence_spin_splitting_meV": 0, "valence_spin_splitting_coefficient_α_eV_Å": "under 0.05", "conduction_spin_splitting_meV": 0}, "structure": {"cell": {"a": 7.509, "c": 8.347}, "sites": [["Ba", "2a", 0, 0, 0], ["Ba", "2c", 0, 0.5, 0.0302], ["Si", "4e", 0.1671, 0.5, 0.6136], ["Si", "4e", 0.3347, 0.5, 0.3704], ["P", "8f", 0.2382, 0.257, 0.7578]], "relaxed_in": "r²SCAN", "starting_structure": "a guess, made by putting other elements into another crystal's structure, and relaxing or resizing it with learned potentials"}, "ground_state": {"method": "r²SCAN", "program": "dft", "energy_above_hull_meV_per_atom": 0, "magnetic_order": "none"}, "notes_on_the_results": {"notes": ["Without the coupling, neither edge is a threefold level that lies clear of the other bands, so no split-off energy is given.", "Spins at the valence edge: the band's two branches lie within 1 meV of each other. Near Γ they have no splitting that is linear in k, or one with a coefficient under 0.05 eV Å. The fit gives about 0.008, which is too small to be resolved here.", "Spins at the conduction edge: the band's two branches lie within 1 meV of each other. The edge lies 0.063 Å⁻¹ from R, where time reversal makes them meet, and 1.4 meV lower than the band there. That is more than the splitting, so the edge has been moved by something else, and no linear coefficient describes it.", "The remaining notes are on the crystal's structure and ground state.", "At its size, the gap in r²SCAN is typically 20 to 40% too narrow, by our tests, and can be under half the real one."]}, "run_times": {"this_property": ["r²SCAN+SOC single point with band energies (20 atoms, 36 k-points, with a search for the band edges over many further k-points): 1.9 min on 16 vCPUs (AMD EPYC)."]}}